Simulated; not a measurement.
{"formula": "MgCrRh4Ga2", "space_group": "P4/mmm", "property": "relaxed structure and formation energy", "method": {"name": "r²SCAN", "program": "dft", "known_error": "On magnetic metals in our tests, it missed measured formation enthalpies by 0.08 eV per atom and volumes by 2% on average. Its competing phases and elements may have used any of our builds. Put on one zero, their energies agreed within 0.13 meV per atom in nine of ten, but about one magnetic run in fifty ended in another state."}, "notes": ["A learned potential took the relaxation's first steps, and DFT finished it. No distortion of lower symmetry was looked for, except any that an order of spins or orbitals brings, so the crystal may be unstable against one.", "The hull is built from a list of measured and predicted phases of these elements, in the same method. Most of those were relaxed by a learned potential and then loosely by DFT, which in a few left the potential's cell as it was.", "In our tests the cohesive energies of 22 transition metals missed by 0.4 eV per atom on average, and a compound carries its elements' errors in proportion.", "The states at the Fermi level are averaged over about 0.1 eV.", "A label such as Ga1 counts that element's sites, in the structure's order.", "Our list of phases has no other structure of this formula, so none was compared.", "r²SCAN puts the magnetic metals Cr, Fe and Co too low in energy beside many of their compounds, so one that has been made can seem unstable, most of all where that element is among its competing phases. In our tests, the formation energies of CoSb, Co₂P, Zr₂Co, HfCo₂, FeGe, FeSi and Cr₃Si lay about 0.1 to 0.2 eV per atom above measured ones, but those of Pt's alloys with Cr or Fe (CrPt₃, FePt, FePt₃ and Fe₃Pt) lay about as far below.", "r²SCAN can give a metal moments that are too large, or that the real one lacks, and can choose the wrong order."], "values": {"formation_energy_eV_per_atom": -0.634, "energy_above_hull_meV_per_atom": 0, "cohesive_energy_eV_per_atom": 4.71, "band_gap_eV": 0.0, "states_at_fermi_level_per_eV_per_atom": 0.5, "unenhanced_sommerfeld_coefficient_mJ_per_K2_per_mol_of_atoms": 1.17, "density_g_per_cm3": 9.51, "volume_Å3_per_atom": 13.7, "magnetic_order": "antiferromagnetic", "kind_of_order_is_decided_in_this_method": true, "net_moment_μB_per_formula_unit": 0.0, "dimensions_of_bonding": 3, "is_polar": false, "nearest_neighbours_Å": {"Cr–Rh": 2.59, "Rh–Ga": 2.59, "Mg–Rh": 2.63}, "neighbours": {"Mg": "8 Rh at 2.63 Å and 6 Ga (4 at 3.01 and 2 at 3.02 Å)", "Cr": "8 Rh at 2.59 Å and 6 Ga (4 at 3.01 and 2 at 3.02 Å)", "Rh": "2 Cr at 2.59 Å, 4 Ga (2 at 2.59 and 2 at 2.63 Å), 2 Mg at 2.63 Å and 6 Rh (1 at 2.94, 4 at 3.01 and 1 at 3.09 Å)", "Ga1": "8 Rh at 2.59 Å, 4 Cr at 3.01 Å and 2 Mg at 3.02 Å", "Ga2": "8 Rh at 2.63 Å, 4 Mg at 3.01 Å and 2 Cr at 3.02 Å"}, "lowest_mixture_of_other_formulas": [{"formula": "MgRh3Ga2", "space_group": "P-3m1", "share_of_atoms": 0.75, "formation_energy_eV_per_atom": -0.778, "structure_is_by_analogy": true}, {"formula": "CrRh", "space_group": "P4/mmm", "share_of_atoms": 0.25, "formation_energy_eV_per_atom": -0.15, "structure_is_by_analogy": true}], "energy_above_that_mixture_meV_per_atom": -12}, "structure": {"cell": {"a": 4.263, "c": 6.03}, "sites": [["Mg", "1a", 0, 0, 0], ["Cr", "1d", 0.5, 0.5, 0.5], ["Rh", "4i", 0, 0.5, 0.2559], ["Ga", "1b", 0, 0, 0.5], ["Ga", "1c", 0.5, 0.5, 0]], "relaxed_in": "r²SCAN", "before_relaxation": {"source": "a calculated one from the Open Quantum Materials Database", "space_group": "P4/mmm", "cell": {"a": 4.303, "c": 6.067}, "sites": [["Mg", "1a", 0, 0, 0], ["Cr", "1d", 0.5, 0.5, 0.5], ["Rh", "4i", 0, 0.5, 0.2568], ["Ga", "1b", 0, 0, 0.5], ["Ga", "1c", 0.5, 0.5, 0]]}}, "notes_on_the_results": {"notes": ["The formation energy is relative to hcp Mg, antiferromagnetic bcc Cr, fcc Rh and α-Ga."]}, "run_times": {"relaxation_and_ground_state": ["The learned potential PET-OMat, first guess at the structure, which DFT may not use (8 atoms): 10 s on 4 vCPUs (AMD EPYC).", "r²SCAN single point, 9 runs: from 8 s (8 atoms, 256 k-points, light settings) to 31 s (16 atoms, 128 k-points, spin-polarised, light settings) on 4 vCPUs (AMD EPYC), summing to 3.0 min.", "r²SCAN single point (16 atoms, 384 k-points, spin-polarised): 24 s on 16 vCPUs (AMD EPYC).", "r²SCAN relaxation, 2 runs (spin-polarised): 12 s (8 atoms, 360 k-points, 5 steps) and 36 s (16 atoms, 384 k-points, 4 steps) on 16 vCPUs (AMD EPYC).", "r²SCAN single point with band energies (16 atoms, 384 k-points, bands at 168 k-points, spin-polarised): 43 s on 16 vCPUs (AMD EPYC).", "Together these used 43 vCPU-minutes."]}}